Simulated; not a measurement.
{"formula": "Bi6WO12", "space_group": "R-3", "property": "point defect", "of": {"defect": "F on O's site", "site": ["O", "18f", 0.0423, 0.1704, 0.8835]}, "method": {"name": "r²SCAN+rVV10 supercell at one k-point, searched from several starting structures in PBEsol, corrected for its size, and set against HSE06's band edges", "program": "VASP 6.6.1, with our DFT code for the band edges and the permittivity, and pydefect 0.10.1 for the correction"}, "notes": ["Charges from +1 to −1 were calculated, in a supercell of 76 atoms whose images lie 10.4 Å apart. There, at one mean-value k-point, away from Γ, VASP relaxed eleven defect structures with PBEsol, and then, with r²SCAN+rVV10, the best at each charge that the defect held. A relaxation stops, often at its first step in the second functional, once it is predicted to gain under 4 meV more in the first or 8 meV in the second, and that gain is counted. One that runs out of steps may have up to 50 meV left. The size correction (after Kumagai and Oba) uses a static permittivity of 37 to 82 by axis. Of two sites it is on the one that is lowest at a charge of +1, by 0.02 eV in PBEsol. Its other charges were started only there, and on another site its levels may differ.", "Only the nearest neighbours are listed, so longer bonds may be left out. In such a compound of Bi and W, HSE06's gap may be too wide as well as too narrow, and the levels' depths err with it. The edges' error also passes into the formation energies of charged states, and of those with a shallow or localised carrier.", "The remaining notes are on the crystal's structure and ground state.", "Without spin–orbit coupling, a wide gap in r²SCAN+rVV10 of an oxide of Bi is typically within about 10% of the measured edge of absorption.", "With spin–orbit coupling a gap in r²SCAN+rVV10 is usually too narrow, so it needn't be nearer the real one than the gap without."], "caution": "Some of these results are doubtful; see the notes after them.", "structure": {"cell": {"a": 10.357, "c": 9.315}, "sites": [["Bi", "18f", 0.0474, 0.2407, 0.6582], ["W", "3a", 0, 0, 0], ["O", "18f", 0.0423, 0.1704, 0.8835], ["O", "18f", 0.0398, 0.2012, 0.3869]], "relaxed_in": "r²SCAN+rVV10", "starting_structure": "a calculated one from the Alexandria database"}, "values": {"host_band_gap_eV": 3.33, "stable_charges": [1], "further_charges_may_be_stable": true, "transition_levels": [], "formation_energy_with_fermi_level_at_valence_band_top_eV": {"+1": -1.66}, "formation_energy_with_fermi_level_in_mid_gap_eV": 0.0, "growth_for_these_energies": {"favours_the_defect": "most", "chemical_potentials_from_elements_at_0_K_eV": {"F": -3.79, "O": -2.24}, "in_equilibrium_with": ["the phases into which the crystal would decompose, in its place", "elemental Bi", "solid Bi₂O₃ from the Materials Project", "solid BiOF from the Materials Project"]}}, "ground_state": {"method": "r²SCAN+rVV10", "program": "our DFT code", "energy_above_hull_meV_per_atom": 16, "magnetic_order": "none"}, "notes_on_the_results": {"notes": ["Aligned by the mean electrostatic potential, HSE06's valence-band top lies 0.45 eV below r²SCAN+rVV10's, and its conduction-band bottom 0.33 eV above r²SCAN+rVV10's, whose gap is 2.54 eV with the supercell's settings. These values leave out spin–orbit coupling, which narrows the ground state's gap by 0.53 eV. Unless it is said below, a deep level stays put while those edges move, so its depth changes by that edge's shift.", "It isn't known whether the defect can turn negative.", "At a charge of +1, it has 1 W at 2.15 Å and 1 Bi at 2.39 Å, where O had 1 W at 1.93 Å and 1 Bi at 2.21 Å. At a charge of 0 the defect has the localised electron. 63% of its orbital is on one W. The W's 5 bonds to O, of 1.81 to 1.91 Å, lengthen by between 0.04 and 0.06 Å, and its bond to F, of 2.15 Å, shortens by 0.01 Å.", "These energies put the crystal 16 meV per atom above its competing phases of other formulas, which is within the functional's error, so it is taken as level with them, which narrows the chemical potentials' range or fixes them.", "The following capture's numbers are only for information, and aren't settled, since the energy of one of its two charges isn't. At a charge of 0 the defect can capture a hole from the valence-band top, which frees 3.04 eV. The atoms then move, by 1.9 amu^½ Å in mass-weighted distance, and give 0.63 eV to phonons, so the emission peaks at 2.41 eV. Of that relaxation, 0.22 eV is the correction for the cell's size, mostly for the ions' polarisation beyond it. The motion and its forces are only those within the cell. By the forces that set off that motion, the phonons' mean energy is 78 meV, and so the Huang–Rhys factor is 8.1. That makes the band 0.52 eV wide at half its height in the cold, and 0.55 eV at 300 K. The two states' parabolas cross 2.3 eV up, which is the classical barrier to capture without light. Any error in HSE06's gap passes into these energies.", "At a charge of −1 the extra electrons spread widely from each of the search's usual starting structures that settled in PBEsol, whose conduction band lies too low. So four distorted starting structures were relaxed again at a k-point where that band lies 0.13 eV higher. None gave a settled structure with those electrons localised in the gap. A DX centre isn't ruled out.", "An electron traps itself beside it by 0.29 eV, and in the perfect crystal by 0.23 eV, so the defect hardly binds it, and the energy and levels at a charge of 0 aren't counted.", "These numbers aren't settled, and are only for information. With the Fermi level at the valence-band top, the formation energy came out at 1.38 eV at a charge of 0. A localised carrier's energy is from an orbital of the distorted cell without it, and moves with its band edge from r²SCAN to HSE06. Counted from the valence-band top, the runs put the level (+1/0) at 3.04 eV.", "F₂ and O₂ are taken as no richer than at 1000 K and 1 bar, and all else is at 0 K. With the Fermi level less than 1.66 eV above the valence-band top its energy is below zero, so it would form until it had pushed the Fermi level back."], "on_the_method": {"known_error": "Twenty donors' levels were 0.15 eV from measured ones on average, but the seven deeper than 0.1 eV were 0.4 off and the worst 1.4; formation energies were 0.5 eV off for Schottky and Frenkel pairs, nearly all in halides, and a like calculation of neutral oxygen vacancies was 0.8 eV off."}}, "run_times": {"this_property": ["Our DFT code, r²SCAN single point, 2 runs (19 atoms): 6 s (54 k-points) and 16 s (162 k-points) on 4 vCPUs (Intel Xeon 6975P-C).", "Our DFT code, r²SCAN single point with band energies, 3 runs (19 atoms): from 12 s (54 k-points, bands at 40 k-points) to 15 s (54 k-points, bands at 47 k-points) on 4 vCPUs, summing to 39 s.", "Our DFT code, HSE06 single point with band energies (19 atoms, 54 k-points, bands at 3 k-points): 2.0 min on 16 vCPUs (AMD EPYC).", "Our DFT code, r²SCAN DFPT Γ-point phonons, permittivity and Born charges with their ground state (19 atoms, 4×4×4 k-mesh, further k-points of its own for the field's response): 67 s on 16 vCPUs (AMD EPYC).", "pydefect, finite-size charge corrections, 13 runs: 2 to 6 s each on 4 vCPUs (AMD EPYC), summing to 41 s.", "Its runs, timed or not, include those on the perfect crystal, and any on an element, but not those behind its hull of competing phases."]}}